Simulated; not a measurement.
{"formula": "WO3", "space_group": "Pbcm", "property": "Seebeck coefficient against doping and temperature", "of": {"carriers": "electrons"}, "method": {"name": "Boltzmann equation at a constant relaxation time, on r²SCAN's bands with spin–orbit coupling", "program": "The DFT code and BoltzTraP2 26.3.1", "known_error": "In our only tests with gaps over 1 eV in r²SCAN, on three oxides and TiCoSb, whose gaps reach 2.2 eV, it fell short of all 14 measured coefficients, typically by a third."}, "notes": ["Each mass is that of one parabolic band with as many electrons and the same conductivity or Seebeck coefficient.", "While one sign of carrier conducts, the coefficient depends on how the relaxation time changes with energy, and not on its length. The second set of values has scattering in proportion to the density of states, which in doped crystals missed measurements by more, nearly always falling short, and sometimes had the wrong sign.", "The highest power factor is sought among the dopings of 10¹⁷ to 10²¹ per cm³ that give the coefficient the carriers' own sign, and leave the Fermi level within 0.5 eV of the gap.", "Doping only moves the Fermi level in the static crystal's bands, which is crude at 10²¹ per cm³. Phonon drag and polarons are left out, and whether the crystal can be so doped or so heated isn't calculated.", "The remaining notes are on the crystal's structure and ground state.", "The gap in r²SCAN is typically 20 to 30% too narrow, by our tests."], "caution": "Some of these results are doubtful; see the notes after them.", "structure": {"cell": {"a": 3.907, "b": 7.673, "c": 7.45}, "sites": [["W", "4d", 0.0608, 0.0298, 0.25], ["O", "4a", 0, 0, 0], ["O", "4d", 0.0076, 0.2598, 0.25], ["O", "4d", 0.4906, 0.5132, 0.25]], "relaxed_in": "r²SCAN", "starting_structure": "a calculated one from the Materials Project"}, "values": {"net_doping_per_cm3": [1e+18, 1e+19, 1e+20, 1e+21], "seebeck_coefficient_microvolt_per_K": {"300 K": [-451, -264, -128, -34], "600 K": [-578, -382, -201, -65], "900 K": [-639, -441, -250, -93]}, "seebeck_coefficient_with_scattering_by_density_of_states_microvolt_per_K": {"300 K": [-362, -175, -62, -10], "600 K": [-484, -291, -133, -30], "900 K": [-558, -362, -183, -52]}, "seebeck_coefficient_by_axis_microvolt_per_K": {"a": {"300 K": [-390, -200, -66, -104], "600 K": [-542, -351, -214, -150], "900 K": [-707, -512, -346, -178]}, "b": {"300 K": [-459, -272, -133, -23], "600 K": [-580, -384, -199, -48], "900 K": [-632, -434, -240, -74]}, "c": {"300 K": [-452, -265, -128, -35], "600 K": [-579, -383, -201, -65], "900 K": [-639, -442, -250, -92]}}, "conductivity_over_relaxation_time_1e18_per_ohm_m_s": {"300 K": [0.068, 0.68, 6.5, 55], "600 K": [0.065, 0.64, 6.3, 55], "900 K": [0.061, 0.61, 6.0, 53]}, "conductivity_over_relaxation_time_by_axis_1e18_per_ohm_m_s": {"a": {"300 K": [0.011, 0.096, 0.47, 9.4], "600 K": [0.0061, 0.058, 0.46, 11], "900 K": [0.0062, 0.062, 0.61, 13]}, "b": {"300 K": [0.072, 0.72, 7.4, 56], "600 K": [0.072, 0.72, 7.1, 54], "900 K": [0.067, 0.67, 6.6, 51]}, "c": {"300 K": [0.12, 1.2, 12, 100], "600 K": [0.12, 1.2, 11, 100], "900 K": [0.11, 1.1, 11, 97]}}, "undoped_seebeck_coefficient_microvolt_per_K": {"900 K": -573}, "undoped_seebeck_coefficient_with_scattering_by_density_of_states_microvolt_per_K": {"900 K": -884}, "undoped_seebeck_coefficient_by_axis_microvolt_per_K": {"a": {"900 K": 83}, "b": {"900 K": -460}, "c": {"900 K": -715}}, "undoped_conductivity_over_relaxation_time_1e18_per_ohm_m_s": {"900 K": 0.00081}, "undoped_conductivity_over_relaxation_time_by_axis_1e18_per_ohm_m_s": {"a": {"900 K": 0.00013}, "b": {"900 K": 0.00095}, "c": {"900 K": 0.0014}}, "undoped_carriers_of_each_sign_per_cm3": {"900 K": 1.1e+16}, "fermi_level_above_the_conduction_band_bottom_eV": {"300 K": [-0.06, 0.01, 0.1, 0.35], "600 K": [-0.2, -0.07, 0.07, 0.34], "900 K": [-0.35, -0.18, 0.02, 0.33]}, "conductivity_mass_in_electron_masses": {"300 K": [0.41, 0.42, 0.43, 0.51], "600 K": [0.44, 0.44, 0.45, 0.52], "900 K": [0.46, 0.46, 0.47, 0.53]}, "seebeck_mass_in_electron_masses": {"300 K": [0.72, 0.76, 1.1, 1.2], "600 K": [0.96, 0.97, 1.0, 1.1], "900 K": [1.0, 1.0, 1.1, 1.1]}, "highest_power_factor_over_relaxation_time_1e10_W_per_m_K2_s": {"300 K": 11, "600 K": 28, "900 K": 50}, "doping_at_that_power_factor_per_cm3": {"300 K": 1e+20, "600 K": 2e+20, "900 K": 4e+20}, "seebeck_coefficient_at_that_power_factor_microvolt_per_K": {"300 K": -109, "600 K": -141, "900 K": -140}, "gap_of_these_bands_eV": 1.61}, "ground_state": {"method": "r²SCAN", "program": "dft", "energy_above_hull_meV_per_atom": 0, "magnetic_order": "none"}, "notes_on_the_results": {"notes": ["The bands have a gap of 1.61 eV, against a gap of 1.70 eV without spin–orbit coupling.", "Within 0.3 eV of their bottom, the conduction bands have minima at Γ (one valley) and at Γ (one valley, 0.29 eV higher).", "The sums count the calculated bands' states within 1.2 eV of the band edges, with BoltzTraP2's limit on the Fermi function's argument (fd._FD_XMAX) set to 60. For the second set, our script finds the mean squared velocity at each energy in bins of 0.005 meV, on up to eight randomly shifted k-meshes.", "BoltzTraP2 interpolated the bands from 278 k-points that symmetry leaves distinct, and misses further points near the edges by about 1 meV. As a check, the sums were repeated with those further points in the interpolation, with other random shifts. That changes the given tables of Seebeck coefficients and conductivities by 1% or less, with a coefficient's size taken as at least 86 μV/K and at most 500.", "The undoped values hang on the gap, and the coefficient above all on the assumption that electrons and holes have the same relaxation time. At 900 K they hold only for a perfect crystal, since a real one's defects can outnumber so few carriers. At 300 and 600 K so few carriers cross the gap that they aren't given.", "The values without an axis are for grains of all orientations side by side. It can conduct under 5% as well along a as it does at best, so the coefficient there is of little use."]}, "run_times": {"this_property": ["r²SCAN+SOC single point with band energies, 3 runs (16 atoms, 54 k-points): from 20 s (bands at 45 k-points) to 34 s (bands at 141 k-points) on 16 vCPUs (AMD EPYC), summing to 83 s.", "BoltzTraP2, band interpolation and Boltzmann transport, 2 runs (16 atoms, 17 bands): 19 s (278 irreducible k-points) and 27 s (302 irreducible k-points) on 4 vCPUs (AMD EPYC).", "BoltzTraP2, band interpolation and search for valleys (16 atoms, 17 bands, 278 irreducible k-points): 3 s on 4 vCPUs (AMD EPYC).", "Together these used 25 vCPU-minutes."]}}